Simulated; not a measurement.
{"reaction": "[Zr(iPr)4]2 → 2 Zr(iPr)4", "what": "Splitting the dimer of tetraisopropylzirconium, in the gas", "ligands": {"iPr": "isopropyl"}, "about": "Each species is calculated as one uncharged molecule in vacuum, in its lowest form found, whatever its form in a real solid, liquid or vapour. Molecules are chosen to fill series, and some have never been made.", "series": ["Splitting the dimer of M(iPr)4, in the gas", "Splitting the dimer of ZrZ4, in the gas"], "method": {"program": "The DFT code, in Gaussian basis sets, with all electrons and scalar relativity (X2C).", "structures": "Shapes, conformers and spins were searched with the learned potential OrbMol-v2. The lowest few of each spin were then relaxed in PBE0-D3(BJ), which also gave the harmonic vibrations. That used x2c-TZVPPall on C and H, and the energies' basis on other atoms.", "energies": "Single points on those structures, each with a search for lower electronic states, in x2c-TZVPPall (quadruple zeta from K on) with added diffuse functions, and with no counterpoise correction. Open shells are unrestricted, and so is a singlet where that lowers it. Each species has the spin that is lowest in ωB97M-V, which is the main method. ωB97M(2) is a double hybrid.", "thermal_terms": "An ideal gas at 1 bar, of rigid rotors with PBE0-D3(BJ)'s unscaled harmonic vibrations. The entropy of modes under about 100 cm⁻¹ is damped by Grimme's formula. Only one conformer counts, so entropies and free energies of floppy molecules are rough. All the methods share these terms, and the spin–orbit shift.", "charges_and_bond_orders": "Intrinsic charges and spin populations come from the DFT code's own form of intrinsic atomic orbitals, and bond orders are Wiberg–Mayer indices in similar orbitals.", "spin_orbit_coupling": "Its shift is that of self-consistent two-component PBE0, in a triple-zeta basis with spin–orbit core potentials on heavy atoms. A light degenerate radical has its first-order lowering instead, and a free F, Cl or Br atom has its hydride's shift plus that lowering (an atom's from the DFT code's built-in PBE atom)."}, "check_against_measurements": "This reaction counts as unchecked, as the check had too few cases like it. On 20 measured enthalpies of splitting dimers (halides of Li, Na, K, Al, Ga, In, Sn and Fe, and Al2Me6), ωB97M-V is off by a mean of 5 kJ/mol (3.1%), and passes the marks that were set beforehand.", "check_of_the_search": "Of 139 random reactions that were searched again, with 2.5 times the effort and other random starts, 0 of 263 species and 2 of 32 saddles came out over 4 kJ/mol lower. The largest fall in a barrier was 41 kJ/mol (13%). The reaction enthalpies moved by a mean of 0.1 kJ/mol (0.04%). That leaves out 1 whose repeat hadn't ended.", "products_less_reactants": {"enthalpy_at_298_K_kJ_per_mol": {"ωB97M-V": 34.3, "PBE0-D3(BJ)": 32.9, "r²SCAN-D4": 26.4, "ωB97M(2)": 30.4}, "agreement": "The 4 values agree on its sign. They span 8 kJ/mol, or 23% of ωB97M-V's.", "its_parts_kJ_per_mol": {"ωB97M-V electronic energy": 40.5, "spin–orbit shift": 0.0, "PBE0-D3(BJ) zero-point energy": -4.7, "heating to 298 K": -1.5}, "PBE0-D3(BJ)_entropy_at_298_K_J_per_mol_K": 209, "ωB97M-V_Gibbs_energy_at_1_bar_kJ_per_mol": {"298 K": -28, "500 K": -73, "700 K": -117}, "D3(BJ)_dispersion's_part_of_PBE0's_value_kJ_per_mol": 50.1}, "ceilings_on_the_rate": {"method": "A rough ceiling, as no path was searched: the equilibrium constant, times the rate at which the two products would rejoin if every collision of hard spheres 5 Å across did so, and at most kT/h. A barrier to rejoining, a change of spin or the need to line up makes the real rate lower, perhaps by powers of ten. It's the forward rate alone, in the high-pressure limit, so a small molecule at a reactor's pressure can be far slower, and a surface far faster. The rates aren't checked against measurements, and an error of 10 kJ/mol changes one 8-fold at 300 °C. The methods share their entropies, whose error can be tenfold too, and isn't in the spread.", "200 °C": "In every method it's at the cap that kT/h sets, 10^13.0 per s, so the energies don't limit it.", "300 °C": "In every method it's at the cap that kT/h sets, 10^13.1 per s, so the energies don't limit it.", "400 °C": "In every method it's at the cap that kT/h sets, 10^13.1 per s, so the energies don't limit it."}, "species": [{"species": "[Zr(iPr)4]2", "name": "tetraisopropylzirconium dimer", "formula": "C24H56Zr2", "spin": "singlet", "starts_relaxed": {"by the learned potential": 100, "by DFT, until clearly higher": 3}, "in_PBE0-D3(BJ)": {"bonds_to_the_centre": [{"ligand": "iPr", "count": 6, "distances_Å": {"Zr–C": 2.233}, "bond_order": 0.82, "relaxed_force_constant_N_per_m": 169, "ligand's_intrinsic_charge_e": -0.34}, {"ligand": "iPr", "count": 2, "distances_Å": {"Zr–C": 2.248}, "bond_order": 0.8, "relaxed_force_constant_N_per_m": 156, "ligand's_intrinsic_charge_e": -0.36}], "angles_degrees": {"C–Zr–C": [106, 108, 109, 110, 115]}, "distance_between_the_centres_Å": 4.97, "bond_order_between_the_centres": 0.0, "centre's_charge_e": {"intrinsic": 1.4, "Bader": 2.14}, "dipole_moment_D": 0.06, "highest_filled_level_eV": -6.35, "orbital_gap_eV": 5.46, "zero_point_energy_kJ_per_mol": 1921.2, "entropy_at_298_K_J_per_mol_K": 1108, "strongest_harmonic_infrared_bands_[cm⁻¹,km/mol]": [[2941, 221], [2998, 985], [3056, 347], [3061, 164], [3097, 145]], "atoms_Å": "Zr 0.000 0.000 0.000; C 1.694 2.608 -0.177; C 0.746 1.814 -1.067; C -0.434 2.661 -1.531; H 2.047 3.523 -0.673; H 2.585 2.036 0.098; H 1.213 2.926 0.754; H 1.299 1.472 -1.952; H -1.074 2.964 -0.693; H -0.103 3.590 -2.014; H -1.068 2.134 -2.249; C -1.354 1.791 2.331; C -0.459 0.585 2.103; C -1.004 -0.670 2.778; H -1.491 2.005 3.399; H -0.950 2.699 1.874; H -2.353 1.633 1.914; H 0.541 0.797 2.515; H -0.351 -1.540 2.645; H -1.990 -0.942 2.385; H -1.128 -0.538 3.860; C 2.611 -1.120 1.250; C 1.653 -1.518 0.131; C 1.236 -2.976 0.250; H 2.139 -1.213 2.233; H 2.966 -0.089 1.157; H 3.503 -1.760 1.272; H 2.186 -1.385 -0.827; H 0.626 -3.307 -0.593; H 2.104 -3.646 0.305; H 0.650 -3.152 1.158; C -3.076 0.021 -0.465; C -1.853 -0.686 -1.038; C -2.066 -2.189 -1.129; H -2.958 1.108 -0.426; H -3.299 -0.319 0.551; H -3.976 -0.177 -1.063; H -1.676 -0.294 -2.056; H -2.991 -2.438 -1.666; H -2.149 -2.646 -0.137; H -1.250 -2.693 -1.652; Zr 3.223 -1.377 -3.524; C 3.727 -4.449 -3.838; C 3.570 -3.424 -2.722; C 4.636 -3.582 -1.650; H 3.698 -5.477 -3.454; H 2.939 -4.374 -4.594; H 4.684 -4.337 -4.357; H 2.582 -3.582 -2.252; H 5.634 -3.345 -2.035; H 4.682 -4.610 -1.268; H 4.458 -2.931 -0.791; C 3.492 -1.980 -6.704; C 4.080 -1.160 -5.569; C 5.572 -1.420 -5.380; H 3.998 -1.785 -7.659; H 2.430 -1.769 -6.858; H 3.587 -3.053 -6.515; H 3.936 -0.089 -5.785; H 6.005 -0.832 -4.563; H 5.771 -2.475 -5.163; H 6.154 -1.174 -6.278; C 0.349 -2.396 -4.183; C 0.999 -1.115 -3.674; C 0.641 0.077 -4.553; H 0.729 -2.673 -5.173; H 0.525 -3.248 -3.521; H -0.738 -2.289 -4.290; H 0.630 -0.922 -2.654; H 1.043 1.018 -4.170; H -0.446 0.207 -4.641; H 1.022 -0.048 -5.572; C 5.320 0.022 -1.492; C 4.069 0.297 -2.312; C 4.236 1.529 -3.198; H 5.179 -0.788 -0.775; H 6.167 -0.253 -2.129; H 5.634 0.906 -0.922; H 3.238 0.497 -1.616; H 4.458 2.426 -2.606; H 5.061 1.406 -3.906; H 3.339 1.756 -3.784"}}, {"species": "Zr(iPr)4", "name": "tetraisopropylzirconium", "formula": "C12H28Zr", "spin": "singlet", "starts_relaxed": {"by the learned potential": 32, "by DFT, until clearly higher": 2}, "in_PBE0-D3(BJ)": {"bonds_to_the_centre": [{"ligand": "iPr", "count": 4, "distances_Å": {"Zr–C": 2.233}, "bond_order": 0.81, "relaxed_force_constant_N_per_m": 171, "ligand's_intrinsic_charge_e": -0.36}], "angles_degrees": {"C–Zr–C": [108, 109, 110]}, "centre's_charge_e": {"intrinsic": 1.42, "Bader": 2.14}, "dipole_moment_D": 0.26, "highest_filled_level_eV": -6.33, "orbital_gap_eV": 5.56, "zero_point_energy_kJ_per_mol": 958.2, "entropy_at_298_K_J_per_mol_K": 659, "strongest_harmonic_infrared_bands_[cm⁻¹,km/mol]": [[475, 122], [2996, 513], [3053, 270], [3078, 84], [3092, 129]], "atoms_Å": "Zr 0.000 0.000 0.000; C 1.033 -2.277 -1.723; C 0.240 -0.999 -1.982; C -1.091 -1.287 -2.664; H 1.208 -2.849 -2.644; H 0.505 -2.953 -1.040; H 2.017 -2.078 -1.286; H 0.837 -0.334 -2.622; H -1.634 -0.372 -2.916; H -0.963 -1.850 -3.598; H -1.750 -1.890 -2.030; C 1.925 2.114 1.316; C 1.996 0.745 0.652; C 2.710 -0.272 1.535; H 1.341 2.078 2.243; H 1.463 2.870 0.676; H 2.919 2.490 1.591; H 2.553 0.838 -0.296; H 2.795 -1.255 1.061; H 2.186 -0.417 2.485; H 3.730 0.048 1.786; C -1.082 -0.620 2.740; C -0.746 -1.463 1.512; C -1.924 -2.318 1.069; H -1.913 0.066 2.546; H -1.384 -1.237 3.596; H -0.234 -0.013 3.079; H 0.106 -2.116 1.754; H -2.772 -1.703 0.748; H -2.296 -2.961 1.878; H -1.666 -2.974 0.234; C -0.995 2.492 -1.423; C -1.423 1.711 -0.184; C -2.890 1.311 -0.244; H -1.128 1.903 -2.338; H -1.584 3.408 -1.558; H 0.056 2.799 -1.388; H -1.255 2.339 0.705; H -3.221 0.808 0.669; H -3.089 0.631 -1.079; H -3.548 2.178 -0.387"}}], "notes_on_the_results": {"remarks": ["The lowest dimer found is a loose pair, with no bonded bridge."]}, "run_times": ["search over shapes, conformers and spins, with the learned potential OrbMol-v2, 2 runs (41 to 82 atoms): 400 to 4,106 s each on 4 vCPUs (AMD EPYC).", "PBE0-D3(BJ) relaxations and vibrations, in the DFT code (82 atoms): 190 s on one H200.", "single points in four functionals, with PBE0's charges and bond orders, in the DFT code (82 atoms): 71 s on one H200.", "PBE0-D3(BJ) relaxations and vibrations, in the DFT code (41 atoms): 718 s on 16 vCPUs (AMD EPYC).", "single points in four functionals, with PBE0's charges and bond orders, in the DFT code (41 atoms): 331 s on 16 vCPUs (AMD EPYC).", "PBE0 single points without and with spin–orbit coupling, in the DFT code (82 atoms): 88 s on 32 vCPUs (AMD EPYC).", "PBE0 single points without and with spin–orbit coupling, in the DFT code (41 atoms): 43 s on 16 vCPUs (AMD EPYC)."]}